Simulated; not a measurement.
{"material": "amorphous SiO₂/largely crystalline HfO₂ with an oxide layer of 75% Lu and 25% P", "family": "dipole layers between amorphous silica and largely crystalline hafnia", "design": {"dopant": "Lu", "codopant": "P", "share": 25}, "added_cations_1e14_per_cm2": {"Lu": 5.44, "P": 1.81}, "method": "Learned potentials made this structure. NEP89 quenched the two films, and PET-MAD relaxed them, and then, with every mass set to 25 u, melted the middle of the stack at 5000 K, held it at 3200 K for 4.5 ps, cooled it to 1400 K in 9 ps and then to 100 K, and relaxed it. r²SCAN at 500 eV (PAW, Γ point, dipole correction) then relaxed it for up to 12 steps, towards 0.12 eV/Å. Atoms tagged 0 stayed where the potentials put them, and those tagged 2 moved as one body. The undoped stacks' and crystalline oxides' values were calculated beforehand in the DFT code, with the same PAW files. A threshold shift is the vacuum step of a blank, which is the same stack with a layer of HfO₂, less this stack's. In trials with P alone, no chain of bonds joined the silica to the hafnia in 3 of 16 cells. The shift of such a cell is that of two separate faces with the oxide between them, and not of a bonded gate stack.", "check_against_measurements": "This method missed its check: for six elements, differences between mean shifts were 0.32 V off, where 0.25 was allowed and predicting no change gives 0.44. That supports a large change's direction, and not its size. The other quantities are unchecked. No measured shift was compared for Lu. No measured shift was compared for P.", "limits": "There is no silicon channel, gate metal or fixed charge, and the layer was put at the interface by hand. The potentials have no explicit long-range electrostatics. PET-MAD's energies favour large dipoles more than r²SCAN's do, so it probably exaggerates differences between layers. The slab's free faces can set its gap. The melt's height is fixed by an assumed volume for each oxide, which the added thickness mostly repeats.", "note": "This is one small glass. Its step scatters from glass to glass by 0.6 to 1.2 V, depending on the layer, so only the mean of many is a prediction. A state's shares are as the DFT code divides it among the atoms, and another division would give other shares.", "zero_of_the_shifts": "The blank only adds HfO₂ to HfO₂, which should shift nothing, yet its vacuum step lies 0.26 ± 0.05 V from that of the stack with no layer, for an unknown cause. So the zero of these shifts is unsure by about that much, and those from the blank were mostly more negative than the measured ones.", "threshold_shift_of_all_cells_V": {"mean": -0.301, "standard_error": 0.088, "cells": 125, "mean_from_the_stack_with_no_layer": -0.046}, "r2SCAN": {"vacuum_step_hafnia_less_silica_eV": -0.231, "slab_gap_eV": 4.168, "highest_filled_state_shares": {"O": 0.96, "Si": 0.0, "Hf": 0.04, "P": 0.0, "Lu": 0.0}, "lowest_empty_state_shares": {"O": 0.5, "Si": 0.05, "Hf": 0.34, "P": 0.01, "Lu": 0.11}, "threshold_shift_V": -1.318, "largest_force_left_eV_per_angstrom": 0.1, "dopants": {"Lu": {"effective_coordination_number": 4.99, "oxygen_bond_angstrom": 2.197, "share_of_its_oxygens_on_Si": 0.63, "share_of_its_oxygens_on_Hf": 0.47}, "P": {"effective_coordination_number": 3.94, "oxygen_bond_angstrom": 1.532, "share_of_its_oxygens_on_Si": 0.25, "share_of_its_oxygens_on_Hf": 0.5}}, "Si_O_Si_bridges": 39, "oxygens_on_one_Si": 17, "O_O_bonds": 0}, "structure_from_the_learned_potentials": {"cell_angstrom": [10.5, 10.5, 30.0], "elements": "O O Si O O O O O O O Si O O O Si Si O O Si Si O O Si Si O O Si O Si Si O Si Si Si Si Si O Si Si O Si O Si O O O O O Si O O O O O O Si O O O O O O O Si O O Si O O O O O Hf O O Hf O O O O O Hf Hf Hf O Hf O O O O Hf O O O Hf O O Hf Hf O O O O O O O Hf O O O Hf Hf Hf O O O O O O O O Hf O O O Hf Hf Hf O Hf O Hf O O Hf O O O O Hf Hf Hf O O O O O O P O Lu O O Lu Lu O O O Lu Lu O Lu O P O O", "tags": "0101110100101101000010010111110001110000000001010000111101111101111110002112122122111122222122111122112112122111211221212211211212222112112212211111111111111111111111", "positions_angstrom": [[8.918, 8.432, 8.638], [3.066, 0.121, 12.492], [9.775, 1.052, 7.404], [7.641, 9.934, 10.392], [3.25, 8.164, 14.359], [5.427, 0.626, 11.226], [4.837, 8.443, 8.236], [8.38, 1.144, 13.901], [6.283, 1.078, 8.852], [0.777, 1.049, 6.817], [7.47, 7.332, 14.725], [5.702, 6.305, 5.808], [0.634, 0.352, 11.319], [4.883, 6.775, 10.26], [7.134, 6.383, 6.68], [1.436, 0.088, 12.686], [3.78, 4.45, 5.553], [2.109, 9.531, 5.692], [1.842, 8.138, 6.534], [5.511, 2.351, 8.206], [7.011, 7.66, 13.229], [2.535, 3.349, 7.507], [4.111, 5.93, 6.204], [8.62, 3.421, 10.698], [6.579, 3.515, 7.984], [1.88, 3.414, 12.481], [0.465, 1.458, 10.159], [5.324, 5.931, 12.679], [10.184, 6.544, 15.707], [8.369, 8.491, 10.193], [4.159, 5.885, 7.827], [8.142, 3.76, 7.706], [2.794, 3.078, 9.076], [1.168, 4.195, 11.296], [6.886, 1.475, 14.622], [9.772, 1.216, 14.677], [8.94, 2.442, 7.105], [2.239, 0.499, 6.39], [9.228, 8.556, 7.048], [8.087, 7.658, 6.278], [5.133, 6.892, 8.671], [8.111, 5.044, 6.681], [3.501, 2.99, 6.242], [4.367, 2.756, 9.275], [4.866, 2.257, 6.732], [10.345, 2.916, 10.813], [2.849, 6.98, 5.885], [7.239, 7.356, 10.805], [3.508, 9.333, 8.566], [3.264, 0.193, 7.672], [6.653, 6.576, 8.222], [2.259, 8.384, 8.103], [9.582, 8.164, 11.16], [9.952, 2.706, 15.281], [1.916, 1.786, 9.576], [4.26, 10.04, 11.477], [0.204, 7.961, 6.59], [2.127, 4.262, 9.977], [7.749, 2.049, 10.796], [6.448, 6.356, 15.526], [4.962, 8.676, 12.101], [0.37, 5.482, 11.704], [8.663, 4.085, 9.216], [6.803, 0.79, 10.362], [3.46, 9.7, 10.124], [9.919, 0.017, 15.777], [5.742, 7.127, 11.666], [5.851, 0.475, 13.916], [8.292, 4.483, 11.793], [9.102, 10.183, 6.795], [2.8, 1.732, 5.46], [9.939, 0.973, 9.024], [10.496, 7.982, 24.114], [5.284, 10.461, 20.944], [4.191, 2.495, 18.203], [6.995, 2.734, 24.116], [1.902, 5.288, 20.922], [1.748, 4.027, 24.488], [3.495, 1.259, 22.727], [4.247, 8.038, 17.094], [10.494, 9.233, 22.53], [3.496, 2.732, 24.114], [6.908, 4.296, 20.421], [0.163, 4.702, 20.144], [9.813, 1.602, 17.809], [10.423, 3.478, 17.25], [8.746, 1.588, 24.54], [3.495, 6.51, 22.728], [6.997, 6.509, 22.728], [8.744, 9.277, 24.488], [8.746, 5.396, 23.015], [7.442, 0.011, 18.802], [10.496, 6.511, 22.724], [1.744, 1.586, 24.538], [3.527, 6.356, 20.361], [7.157, 2.534, 19.5], [0.97, 7.365, 15.085], [0.102, 8.788, 20.405], [3.496, 7.983, 24.115], [5.245, 1.586, 24.54], [10.097, 2.813, 20.178], [4.932, 7.922, 20.227], [10.495, 1.26, 22.728], [1.645, 2.194, 16.665], [8.986, 10.481, 20.934], [5.246, 6.836, 24.54], [3.291, 3.932, 17.365], [6.995, 9.232, 22.532], [10.495, 3.984, 22.534], [1.418, 4.18, 18.405], [6.691, 9.088, 20.164], [5.546, 6.416, 17.542], [6.997, 7.982, 24.115], [1.657, 10.367, 20.836], [2.251, 7.961, 20.293], [5.241, 4.027, 24.489], [8.742, 4.029, 24.49], [0.731, 1.142, 13.773], [6.996, 1.26, 22.728], [6.835, 5.515, 18.813], [8.748, 6.836, 24.54], [5.245, 0.146, 23.015], [7.128, 1.047, 16.23], [8.651, 5.252, 20.8], [3.495, 3.983, 22.53], [3.456, 9.595, 20.393], [8.622, 6.656, 18.839], [1.744, 0.147, 23.013], [3.781, 5.727, 18.501], [5.245, 5.397, 23.016], [5.245, 9.277, 24.488], [8.744, 0.148, 23.015], [6.995, 3.982, 22.532], [4.963, 9.95, 18.603], [0.95, 0.322, 17.205], [1.744, 9.277, 24.486], [9.452, 7.271, 16.953], [10.495, 6.83, 19.649], [3.496, 9.231, 22.531], [10.496, 2.733, 24.116], [8.902, 1.405, 19.616], [1.745, 5.397, 23.016], [1.744, 6.836, 24.54], [3.212, 4.035, 15.275], [0.257, 5.037, 15.799], [8.484, 8.098, 20.314], [9.355, 4.737, 18.33], [7.06, 7.95, 18.169], [1.844, 8.569, 14.662], [1.126, 9.118, 13.365], [5.921, 1.41, 17.972], [1.79, 9.633, 15.738], [4.464, 10.352, 16.217], [8.31, 9.616, 17.062], [5.282, 9.137, 14.391], [7.261, 8.764, 15.45], [9.007, 6.683, 14.509], [2.686, 9.885, 18.101], [9.024, 6.438, 12.16], [5.234, 4.672, 14.483], [10.351, 9.71, 18.566], [1.447, 3.339, 14.486], [5.199, 5.205, 20.917], [4.057, 9.521, 17.413], [5.12, 4.69, 16.702], [6.418, 3.002, 14.485]]}, "structure_after_r2SCAN": {"cell_angstrom": [10.5, 10.5, 30.0], "elements": "O O Si O O O O O O O Si O O O Si Si O O Si Si O O Si Si O O Si O Si Si O Si Si Si Si Si O Si Si O Si O Si O O O O O Si O O O O O O Si O O O O O O O Si O O Si O O O O O Hf O O Hf O O O O O Hf Hf Hf O Hf O O O O Hf O O O Hf O O Hf Hf O O O O O O O Hf O O O Hf Hf Hf O O O O O O O O Hf O O O Hf Hf Hf O Hf O Hf O O Hf O O O O Hf Hf Hf O O O O O O P O Lu O O Lu Lu O O O Lu Lu O Lu O P O O", "tags": "0101110100101101000010010111110001110000000001010000111101111101111110002112122122111122222122111122112112122111211221212211211212222112112212211111111111111111111111", "positions_angstrom": [[8.918, 8.432, 8.638], [3.31, 0.22, 12.417], [9.775, 1.052, 7.404], [7.735, 9.988, 10.377], [3.809, 8.297, 14.158], [5.551, 0.707, 11.233], [4.837, 8.443, 8.236], [8.972, 1.251, 13.924], [6.283, 1.078, 8.852], [0.777, 1.049, 6.817], [8.167, 7.403, 14.818], [5.702, 6.305, 5.808], [0.759, 0.369, 11.345], [4.9, 6.727, 10.25], [7.134, 6.383, 6.68], [1.705, 0.131, 12.638], [3.78, 4.45, 5.553], [2.109, 9.531, 5.692], [1.842, 8.138, 6.534], [5.511, 2.351, 8.206], [7.653, 7.702, 13.343], [2.535, 3.349, 7.507], [4.111, 5.93, 6.204], [8.704, 3.457, 10.711], [6.579, 3.515, 7.984], [2.083, 3.458, 12.434], [0.487, 1.447, 10.17], [5.684, 6.119, 12.724], [10.895, 6.574, 15.654], [8.442, 8.54, 10.194], [4.159, 5.885, 7.827], [8.142, 3.76, 7.706], [2.794, 3.078, 9.076], [1.275, 4.209, 11.303], [7.462, 1.472, 14.625], [10.338, 1.329, 14.734], [8.94, 2.442, 7.105], [2.239, 0.499, 6.39], [9.228, 8.556, 7.048], [8.087, 7.658, 6.278], [5.133, 6.892, 8.671], [8.111, 5.044, 6.681], [3.501, 2.99, 6.242], [4.367, 2.756, 9.275], [4.866, 2.257, 6.732], [10.411, 2.929, 10.82], [2.849, 6.98, 5.885], [7.311, 7.414, 10.77], [3.508, 9.333, 8.566], [3.264, 0.193, 7.672], [6.653, 6.576, 8.222], [2.259, 8.384, 8.103], [9.689, 8.211, 11.104], [10.56, 2.805, 15.341], [1.921, 1.787, 9.55], [4.444, 10.065, 11.43], [0.204, 7.961, 6.59], [2.152, 4.292, 9.931], [7.829, 2.093, 10.784], [7.182, 6.373, 15.589], [5.257, 8.727, 11.982], [0.505, 5.506, 11.694], [8.663, 4.085, 9.216], [6.896, 0.841, 10.344], [3.572, 9.696, 10.121], [10.545, 0.142, 15.823], [5.832, 7.163, 11.533], [6.534, 0.418, 13.849], [8.397, 4.533, 11.802], [9.102, 10.183, 6.795], [2.8, 1.732, 5.46], [9.939, 0.973, 9.024], [11.485, 8.047, 24.073], [6.233, 10.516, 20.87], [4.865, 2.455, 18.146], [7.984, 2.799, 24.075], [2.843, 5.343, 20.888], [2.737, 4.092, 24.447], [4.484, 1.324, 22.686], [5.073, 8.035, 17.056], [11.483, 9.298, 22.489], [4.485, 2.798, 24.073], [7.891, 4.387, 20.393], [1.076, 4.815, 20.121], [10.658, 1.67, 17.889], [11.178, 3.536, 17.261], [9.735, 1.653, 24.5], [4.484, 6.574, 22.688], [7.986, 6.574, 22.687], [9.733, 9.342, 24.447], [9.735, 5.461, 22.975], [8.254, 0.089, 18.85], [11.486, 6.576, 22.684], [2.734, 1.651, 24.498], [4.464, 6.406, 20.37], [7.929, 2.621, 19.483], [1.663, 7.374, 15.0], [1.047, 8.862, 20.35], [4.485, 8.048, 24.075], [6.234, 1.652, 24.499], [10.711, 3.01, 20.224], [5.86, 7.97, 20.176], [11.484, 1.325, 22.687], [2.364, 2.267, 16.559], [9.989, 10.565, 20.9], [6.235, 6.902, 24.499], [4.046, 3.951, 17.341], [7.984, 9.297, 22.491], [11.484, 4.049, 22.493], [2.218, 4.184, 18.414], [7.625, 9.105, 20.18], [6.358, 6.419, 17.572], [7.986, 8.046, 24.074], [2.626, 10.448, 20.777], [3.19, 8.018, 20.28], [6.23, 4.092, 24.448], [9.731, 4.094, 24.449], [1.206, 1.213, 13.76], [7.985, 1.324, 22.688], [7.736, 5.562, 18.754], [9.737, 6.901, 24.5], [6.234, 0.211, 22.974], [7.736, 1.083, 16.237], [9.581, 5.425, 20.777], [4.484, 4.048, 22.49], [4.393, 9.645, 20.332], [9.514, 6.75, 18.831], [2.733, 0.212, 22.972], [4.621, 5.725, 18.521], [6.234, 5.462, 22.975], [6.234, 9.342, 24.448], [9.733, 0.213, 22.974], [7.984, 4.047, 22.492], [5.698, 10.034, 18.462], [1.71, 0.359, 17.152], [2.733, 9.342, 24.446], [10.228, 7.339, 16.913], [11.431, 6.892, 19.582], [4.485, 9.296, 22.49], [11.485, 2.798, 24.075], [9.693, 1.5, 19.639], [2.734, 5.462, 22.975], [2.733, 6.901, 24.5], [3.886, 4.146, 15.231], [0.991, 5.08, 15.772], [9.449, 8.19, 20.31], [10.198, 4.846, 18.315], [7.906, 8.024, 18.24], [2.41, 8.638, 14.536], [1.524, 9.135, 13.311], [6.684, 1.498, 18.062], [2.366, 9.693, 15.612], [5.074, 10.28, 16.031], [9.034, 9.668, 17.091], [5.923, 9.078, 14.305], [7.929, 8.822, 15.532], [9.662, 6.699, 14.525], [3.417, 9.844, 17.971], [9.19, 6.495, 12.162], [5.872, 4.732, 14.517], [11.191, 9.716, 18.498], [2.085, 3.4, 14.5], [6.184, 5.286, 20.884], [4.792, 9.526, 17.298], [5.88, 4.679, 16.707], [6.938, 2.979, 14.465]]}, "run_times": ["melt and quench of 2 cells with the learned potential PET-MAD, 64 runs (166 atoms): 4,031 to 7,036 s each on 4 vCPUs (AMD EPYC).", "r²SCAN relaxation, 126 runs (166 atoms): 109 to 1,159 s each on 16 vCPUs (AMD EPYC, Intel Xeon).", "HSE06 single point, 4 runs (166 atoms): 487 to 1,197 s each on 16 vCPUs (AMD EPYC, Intel Xeon)."]}